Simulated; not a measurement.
{"material": "amorphous In₄₇Hf₂₇Sn₁₉W₇ oxide", "nominal_atomic_percent": {"Hf": 9.52, "In": 16.58, "O": 64.73, "Sn": 6.7, "W": 2.47}, "how_its_cells_were_made": "The learned potential PET-MAD-S 1.6 cooled 6 melts of about 99 atoms (starting temperature 3600 to 4400 K) at 79 to 96 K/ps, with its pressure corrected to DFT's, to 45% of their starting temperature, and then to 300 K in a few ps. VASP, in r²SCAN+rVV10 without spin, then relaxed each glass's atoms and volume at 0 K. Springs kept the hot anions from pairing. So fast a quench leaves more disorder than a real glass has, and the composition may really crystallise or unmix.", "cell": "Number 3 of 6. One cell's values scatter about the glass's.", "atoms_in_the_cell": {"Hf": 9, "In": 16, "O": 62, "Sn": 7, "W": 2}, "structure": {"method": "A learned potential's quench, last relaxed in r²SCAN+rVV10 by our DFT code.", "cubic_cell_side_angstrom": 10.859, "positions_angstrom": {"Hf": [[6.54, 0.32, 3.23], [8.12, 9.4, 8.52], [9.78, 1.5, 8.55], [0.31, 6.56, 3.87], [6.05, 8.71, 5.59], [9.19, 2.35, 1.96], [10.34, 3.83, 5.49], [3.11, 8.61, 4.17], [4.64, 6.08, 2.24]], "In": [[6.71, 1.79, 7.23], [1.4, 2.46, 0.57], [7.03, 5.98, 10.01], [0.16, 7.13, 8.38], [4.59, 2.87, 1.91], [6.42, 8.86, 0.44], [10.46, 10.57, 0.28], [3.42, 5.6, 10.21], [1.32, 8.06, 1.19], [1.05, 0.94, 3.74], [2.91, 6.88, 6.83], [1.21, 10.16, 6.66], [4.03, 1.12, 5.06], [6.9, 3.54, 4.46], [5.68, 5.19, 7.19], [9.02, 9.2, 3.06]], "O": [[10.55, 3.58, 1.07], [4.73, 0.98, 7.0], [8.51, 0.62, 2.81], [3.22, 6.94, 1.0], [2.45, 2.37, 4.7], [10.11, 8.94, 1.37], [0.44, 7.24, 10.38], [6.37, 6.74, 1.16], [1.34, 4.25, 6.43], [0.73, 4.57, 4.0], [8.41, 4.42, 5.67], [7.75, 9.72, 4.78], [7.41, 1.49, 5.05], [6.97, 9.41, 2.29], [10.64, 0.68, 6.76], [9.19, 1.4, 10.86], [4.45, 9.49, 10.82], [5.48, 1.76, 9.22], [0.67, 2.16, 9.44], [2.36, 10.52, 4.92], [6.52, 9.21, 7.35], [3.96, 5.25, 6.1], [10.47, 10.16, 4.42], [5.39, 2.12, 3.66], [4.68, 7.61, 3.51], [1.34, 8.24, 7.16], [2.14, 5.91, 8.48], [7.17, 10.47, 10.08], [9.98, 10.28, 9.12], [4.73, 4.5, 0.67], [0.41, 6.2, 1.92], [7.56, 7.97, 9.84], [5.1, 5.97, 9.06], [1.3, 8.33, 3.27], [10.22, 3.1, 7.36], [5.85, 3.38, 6.28], [7.96, 2.43, 8.86], [10.17, 2.09, 4.41], [0.18, 1.14, 1.85], [4.03, 8.43, 6.04], [1.75, 4.35, 10.5], [2.49, 0.24, 8.03], [6.7, 6.79, 5.82], [3.07, 3.07, 8.24], [5.27, 0.68, 1.43], [9.05, 7.04, 3.44], [2.21, 6.65, 4.78], [10.41, 5.16, 9.01], [1.79, 10.1, 0.41], [3.63, 4.54, 3.12], [7.17, 2.59, 1.27], [8.65, 5.53, 0.48], [8.26, 0.36, 7.33], [2.82, 1.62, 1.89], [9.18, 7.87, 7.59], [10.33, 6.12, 5.78], [3.3, 1.22, 10.37], [7.58, 5.39, 8.1], [5.15, 10.28, 4.47], [6.28, 5.15, 3.23], [8.64, 3.98, 3.06], [3.38, 9.84, 2.49]], "Sn": [[1.1, 3.95, 8.41], [9.11, 0.45, 5.36], [10.7, 5.38, 0.19], [2.62, 4.42, 4.83], [8.49, 6.26, 6.55], [7.1, 1.54, 10.47], [7.95, 5.77, 2.34]], "W": [[3.7, 1.44, 8.56], [3.53, 10.68, 0.93]]}}, "density": {"method": "The volume that VASP's r²SCAN+rVV10 gave after the learned potential's quench.", "known_error": "It was 4% from the measured density (root mean square) in 45 oxide glasses and dense films.", "g_per_cm3": 7.31}, "thermal_conductivity": {"method": "Calculated by the harmonic theory of Allen and Feldman, in r²SCAN+rVV10 without spin, by our plane-wave PAW DFT code. That relaxed the cell's atoms again at its volume, to 0.003 eV/Å, and found its force constants by perturbation theory, at 500 eV and Γ. They were interpolated to 4×4×4 wavevectors, with the long-ranged forces of the Born charges. A mode's diffusivity sums its couplings to the others by the heat flux, and we gave that sum's delta function a Gaussian's standard deviation of 1.1 meV, which is four spacings of the lower half of the modes. The modes have Bose–Einstein statistics, and the structure is frozen at every temperature. Anharmonicity, the long free paths of sound waves, any electrons' heat and a film's interfaces are left out.", "known_error": "It usually reads low, and it failed its check on films. For about 55 bulk oxide glasses at room temperature, it gave a median 0.8 of the measured value, and 0.65 to 1.1 for eight in ten. About a quarter of those were measured as diffusivities, which we multiplied by our own heat capacities. For 19 oxide and nitride films the median was 0.8 too, but that range was 0.5 to 1.6, and it predicted the changes between one laboratory's films no better than assuming none. In–Zn and In–Ga–Zn oxides read 0.45 to 0.75, and no oxide of Hf or Zr could be checked. Other temperatures are nearly unchecked, and the cold values can be much lower still, as Si₃N₄'s was at 100 K.", "cautions": ["Some of these results are doubtful; see the notes after them."], "at_300_k_w_per_m_k": 0.771, "along_x_y_and_z_at_300_k_w_per_m_k": [0.805, 0.698, 0.809], "by_temperature_w_per_m_k": {"100 K": 0.424, "150 K": 0.559, "200 K": 0.655, "250 K": 0.723, "300 K": 0.771, "400 K": 0.829, "500 K": 0.862, "600 K": 0.881}, "notes_on_the_results": {"cautions": ["In this cell, some interpolated modes away from Γ are imaginary, and are left out."]}}, "dielectric_response": {"method": "Perturbation theory in r²SCAN+rVV10 by our DFT code, on a shifted 2×2×2 mesh, with the ions' part from the harmonic modes at Γ. One soft mode can dominate that part in a cell.", "known_error": "These weren't themselves checked against measurements. In 356 oxide cells both constants were a median 2% above those of a method in VASP, whose static constant erred by about 25% against measured oxides. That one was 1.6 to 1.8 times too high for five of nine films with much La or Zr, and only 0.4 to 0.6 of the four highest measured constants, those of Nb₂O₅, SrTa₂O₆, LaLuO₃ and a bismuth borate.", "electronic_dielectric_constant": 4.24, "static_dielectric_constant": 17.2, "mean_born_charges_e": {"Hf": 4.94, "In": 3.32, "O": -2.24, "Sn": 4.1, "W": 6.19}}, "run_times": ["r²SCAN+rVV10 relaxation, perturbation theory with a field and Allen–Feldman sums in our DFT code (96 atoms): 616 s on 16 vCPUs (AMD EPYC)."]}